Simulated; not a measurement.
{"formula": "Na(N2H4)2(BH4)", "space_group": "Cc", "property": "Raman spectrum", "method": {"name": "harmonic modes at Γ, from force constants, Born charges and Raman tensors by perturbation theory in r²SCAN, with Placzek's formula for a powder's areas at 532 nm and 300 K, off resonance", "program": "The DFT code, with our own scripts for the modes, their symmetries and their areas", "known_error": "In our tests on 40 insulators, half of 110 measured Raman lines were met within 1.4%, and nine in ten within 7%; the line of largest area was the one that is measured strongest in 8 of 10 crystals (whose spectra we took from memory), and no efficiency was set against a measured one."}, "notes": ["Strongest means of largest area. Widths aren't calculated, and a narrow line may stand taller.", "Only a few kinds of bond are examined in naming a mode's motion, so it may also stretch others.", "Polar modes are given at their transverse frequencies, with only the Raman area that is scattered within about 15 cm⁻¹ of those. Their longitudinal and oblique waves scatter at other frequencies, and are left out of the lines, the total and the shares.", "Stability away from Γ wasn't calculated.", "The remaining notes are on the crystal's structure and ground state.", "The gap in r²SCAN is typically 20 to 30% too narrow, by our tests."], "caution": "Some of these results are doubtful; see the notes after them.", "structure": {"cell": {"a": 6.333, "b": 11.392, "c": 8.457, "beta": 101.6}, "sites": [["Na", "4a", 0, 0.077, 0.0011], ["B", "4a", 0.2232, 0.2515, 0.2496], ["N", "4a", 0.1973, 0.0924, 0.6558], ["N", "4a", 0.2127, 0.434, 0.668], ["N", "4a", 0.2918, 0.4086, 0.837], ["N", "4a", 0.2856, 0.0778, 0.8261], ["H", "4a", 0.0664, 0.2671, 0.14], ["H", "4a", 0.0751, 0.3874, 0.628], ["H", "4a", 0.0739, 0.1505, 0.6486], ["H", "4a", 0.1716, 0.373, 0.8855], ["H", "4a", 0.1712, 0.4797, 0.1619], ["H", "4a", 0.1683, 0.2473, 0.3803], ["H", "4a", 0.3085, 0.1323, 0.6023], ["H", "4a", 0.3119, 0.1597, 0.2255], ["H", "4a", 0.3362, 0.007, 0.3398], ["H", "4a", 0.3474, 0.3331, 0.2513], ["H", "4a", 0.405, 0.3448, 0.8411], ["H", "4a", 0.4192, 0.1293, 0.8564]], "relaxed_in": "r²SCAN", "starting_structure": "a calculated one from the Materials Cloud three-dimensional crystals database, as copied in the data set Massive Atomic Diversity"}, "values": {"lines_allowed_by_symmetry": 105, "strongest_line_cm-1": 2339, "strongest_line_percent_of_area": 12, "strongest_line_efficiency_1e-9_per_cm_per_sr": 68, "total_efficiency_1e-9_per_cm_per_sr": 550, "lines": [{"frequency_cm-1": 68, "symmetry": "A″", "area_percent_of_strongest": "<1", "kinetic_energy_and_motion": "N 48%, Na 27%, H 16%"}, {"frequency_cm-1": 72, "symmetry": "A′", "area_percent_of_strongest": 2, "kinetic_energy_and_motion": "N 55%, H 19%, Na 18%; shifts N₂H₄ groups"}, {"frequency_cm-1": 79, "symmetry": "A″", "area_percent_of_strongest": "<1", "kinetic_energy_and_motion": "N 53%, H 36%"}, {"frequency_cm-1": 86, "symmetry": "A′", "area_percent_of_strongest": 6, "kinetic_energy_and_motion": "N 38%, H 31%, B 23%"}, {"frequency_cm-1": 87, "symmetry": "A″", "area_percent_of_strongest": 1, "kinetic_energy_and_motion": "N 53%, Na 25%; shifts N₂H₄ groups"}, {"frequency_cm-1": 94, "symmetry": "A′", "area_percent_of_strongest": 5, "kinetic_energy_and_motion": "N 42%, Na 39%, H 17%"}, {"frequency_cm-1": 111, "symmetry": "A″", "area_percent_of_strongest": 2, "kinetic_energy_and_motion": "N 65%, H 19%; shifts N₂H₄ groups"}, {"frequency_cm-1": 114, "symmetry": "A′", "area_percent_of_strongest": 6, "kinetic_energy_and_motion": "N 69%, H 23%; shifts N₂H₄ groups"}, {"frequency_cm-1": 119, "symmetry": "A′", "area_percent_of_strongest": 6, "kinetic_energy_and_motion": "N 49%, H 26%, Na 22%"}, {"frequency_cm-1": 123, "symmetry": "A″", "area_percent_of_strongest": 2, "kinetic_energy_and_motion": "N 65%, Na 16%; shifts N₂H₄ groups"}, {"frequency_cm-1": 131, "symmetry": "A′", "area_percent_of_strongest": 6, "kinetic_energy_and_motion": "N 54%, H 25%, B 19%"}, {"frequency_cm-1": 138, "symmetry": "A″", "area_percent_of_strongest": 1, "kinetic_energy_and_motion": "N 51%, H 33%"}, {"frequency_cm-1": 146, "symmetry": "A″", "area_percent_of_strongest": "<1", "kinetic_energy_and_motion": "H 32%, N 27%, B 21%"}, {"frequency_cm-1": 157, "symmetry": "A″", "area_percent_of_strongest": 5, "kinetic_energy_and_motion": "N 72%, H 17%; shifts N₂H₄ groups"}, {"frequency_cm-1": 157, "symmetry": "A′", "area_percent_of_strongest": 10, "kinetic_energy_and_motion": "N 68%, H 17%; shifts N₂H₄ groups"}, {"frequency_cm-1": 162, "symmetry": "A″", "area_percent_of_strongest": 2, "kinetic_energy_and_motion": "H 32%, B 31%, N 29%"}, {"frequency_cm-1": 165, "symmetry": "A′", "area_percent_of_strongest": 3, "kinetic_energy_and_motion": "H 40%, B 29%, N 23%"}, {"frequency_cm-1": 172, "symmetry": "A″", "area_percent_of_strongest": "<1", "kinetic_energy_and_motion": "N 43%, Na 31%, H 22%"}, {"frequency_cm-1": 176, "symmetry": "A′", "area_percent_of_strongest": 1, "kinetic_energy_and_motion": "N 53%, H 20%, Na 19%"}, {"frequency_cm-1": 182, "symmetry": "A′", "area_percent_of_strongest": 2, "kinetic_energy_and_motion": "Na 33%, N 32%, H 26%"}, {"frequency_cm-1": 191, "symmetry": "A″", "area_percent_of_strongest": 2, "kinetic_energy_and_motion": "H 43%, N 39%"}, {"frequency_cm-1": 194, "symmetry": "A′", "area_percent_of_strongest": 2, "kinetic_energy_and_motion": "N 57%, H 34%; turns N₂H₄ groups"}, {"frequency_cm-1": 207, "symmetry": "A″", "area_percent_of_strongest": 1, "kinetic_energy_and_motion": "N 36%, Na 26%, H 21%"}, {"frequency_cm-1": 212, "symmetry": "A′", "area_percent_of_strongest": 1, "kinetic_energy_and_motion": "Na 27%, B 25%, H 24%"}, {"frequency_cm-1": 216, "symmetry": "A″", "area_percent_of_strongest": 3, "kinetic_energy_and_motion": "H 31%, B 31%, N 28%"}, {"frequency_cm-1": 217, "symmetry": "A′", "area_percent_of_strongest": 1, "kinetic_energy_and_motion": "H 58%, B 21%, N 18%"}, {"frequency_cm-1": 223, "symmetry": "A″", "area_percent_of_strongest": "<1", "kinetic_energy_and_motion": "B 37%, H 27%, N 24%"}, {"frequency_cm-1": 232, "symmetry": "A′", "area_percent_of_strongest": 2, "kinetic_energy_and_motion": "Na 37%, N 34%, H 17%"}, {"frequency_cm-1": 234, "symmetry": "A″", "area_percent_of_strongest": 2, "kinetic_energy_and_motion": "N 45%, H 27%, Na 26%"}, {"frequency_cm-1": 238, "symmetry": "A″", "area_percent_of_strongest": 6, "kinetic_energy_and_motion": "H 41%, N 33%, Na 20%"}, {"frequency_cm-1": 244, "symmetry": "A′", "area_percent_of_strongest": 6, "kinetic_energy_and_motion": "N 47%, H 30%, Na 18%; turns N₂H₄ groups"}, {"frequency_cm-1": 279, "symmetry": "A″", "area_percent_of_strongest": 4, "kinetic_energy_and_motion": "H 82%"}, {"frequency_cm-1": 280, "symmetry": "A′", "area_percent_of_strongest": 2, "kinetic_energy_and_motion": "H 83%; turns BH₄ groups"}, {"frequency_cm-1": 295, "symmetry": "A″", "area_percent_of_strongest": "<1", "kinetic_energy_and_motion": "H 73%, N 16%"}, {"frequency_cm-1": 313, "symmetry": "A′", "area_percent_of_strongest": 2, "kinetic_energy_and_motion": "H 76%"}, {"frequency_cm-1": 330, "symmetry": "A″", "area_percent_of_strongest": 1, "kinetic_energy_and_motion": "H 79%; turns BH₄ groups"}, {"frequency_cm-1": 333, "symmetry": "A′", "area_percent_of_strongest": 3, "kinetic_energy_and_motion": "H 83%; turns N₂H₄ groups"}, {"frequency_cm-1": 386, "symmetry": "A″", "area_percent_of_strongest": "<1", "kinetic_energy_and_motion": "H 92%; turns N₂H₄ groups"}, {"frequency_cm-1": 410, "symmetry": "A′", "area_percent_of_strongest": 2, "kinetic_energy_and_motion": "H 92%; turns N₂H₄ groups"}, {"frequency_cm-1": 428, "symmetry": "A′", "area_percent_of_strongest": 1, "kinetic_energy_and_motion": "H 89%; bends N₂H₄ groups"}, {"frequency_cm-1": 454, "symmetry": "A″", "area_percent_of_strongest": "<1", "kinetic_energy_and_motion": "H 87%; bends N₂H₄ groups"}, {"frequency_cm-1": 496, "symmetry": "A′", "area_percent_of_strongest": "<1", "kinetic_energy_and_motion": "H 92%; bends N₂H₄ groups"}, {"frequency_cm-1": 527, "symmetry": "A″", "area_percent_of_strongest": "<1", "kinetic_energy_and_motion": "H 91%; bends N₂H₄ groups"}, {"frequency_cm-1": 892, "symmetry": "A″", "area_percent_of_strongest": "<1", "kinetic_energy_and_motion": "N 68%, H 32%; stretches N–N"}, {"frequency_cm-1": 893, "symmetry": "A′", "area_percent_of_strongest": "<1", "kinetic_energy_and_motion": "N 68%, H 32%; stretches N–N"}, {"frequency_cm-1": 906, "symmetry": "A″", "area_percent_of_strongest": 4, "kinetic_energy_and_motion": "N 73%, H 27%; stretches N–N"}, {"frequency_cm-1": 912, "symmetry": "A′", "area_percent_of_strongest": 9, "kinetic_energy_and_motion": "N 74%, H 26%; stretches N–N"}, {"frequency_cm-1": 1077, "symmetry": "A′", "area_percent_of_strongest": 2, "kinetic_energy_and_motion": "H 84%; bends N₂H₄ groups"}, {"frequency_cm-1": 1079, "symmetry": "A″", "area_percent_of_strongest": "<1", "kinetic_energy_and_motion": "H 83%, B 15%; bends BH₄ groups"}, {"frequency_cm-1": 1081, "symmetry": "A′", "area_percent_of_strongest": 2, "kinetic_energy_and_motion": "H 84%; bends BH₄ groups"}, {"frequency_cm-1": 1088, "symmetry": "A′", "area_percent_of_strongest": 3, "kinetic_energy_and_motion": "H 83%, B 15%; bends BH₄ groups"}, {"frequency_cm-1": 1089, "symmetry": "A″", "area_percent_of_strongest": "<1", "kinetic_energy_and_motion": "H 84%, B 15%; bends BH₄ groups"}, {"frequency_cm-1": 1112, "symmetry": "A″", "area_percent_of_strongest": 2, "kinetic_energy_and_motion": "H 84%; bends N₂H₄ groups"}, {"frequency_cm-1": 1113, "symmetry": "A′", "area_percent_of_strongest": 5, "kinetic_energy_and_motion": "H 80%; bends BH₄ groups"}, {"frequency_cm-1": 1115, "symmetry": "A″", "area_percent_of_strongest": 3, "kinetic_energy_and_motion": "H 81%; bends BH₄ groups"}, {"frequency_cm-1": 1126, "symmetry": "A′", "area_percent_of_strongest": 3, "kinetic_energy_and_motion": "H 85%; bends N₂H₄ groups"}, {"frequency_cm-1": 1129, "symmetry": "A″", "area_percent_of_strongest": "<1", "kinetic_energy_and_motion": "H 85%; bends N₂H₄ groups"}, {"frequency_cm-1": 1133, "symmetry": "A′", "area_percent_of_strongest": "<1", "kinetic_energy_and_motion": "H 70%, N 29%; bends N₂H₄ groups"}, {"frequency_cm-1": 1142, "symmetry": "A″", "area_percent_of_strongest": "<1", "kinetic_energy_and_motion": "H 71%, N 28%; bends N₂H₄ groups"}, {"frequency_cm-1": 1161, "symmetry": "A″", "area_percent_of_strongest": 1, "kinetic_energy_and_motion": "H 74%, N 25%; bends N₂H₄ groups"}, {"frequency_cm-1": 1170, "symmetry": "A′", "area_percent_of_strongest": 34, "kinetic_energy_and_motion": "H 75%, N 24%; bends N₂H₄ groups"}, {"frequency_cm-1": 1223, "symmetry": "A″", "area_percent_of_strongest": 1, "kinetic_energy_and_motion": "H 100%; bends BH₄ groups"}, {"frequency_cm-1": 1224, "symmetry": "A′", "area_percent_of_strongest": 7, "kinetic_energy_and_motion": "H 99%; bends BH₄ groups"}, {"frequency_cm-1": 1257, "symmetry": "A″", "area_percent_of_strongest": 2, "kinetic_energy_and_motion": "H 100%; bends BH₄ groups"}, {"frequency_cm-1": 1258, "symmetry": "A′", "area_percent_of_strongest": 4, "kinetic_energy_and_motion": "H 100%; bends BH₄ groups"}, {"frequency_cm-1": 1337, "symmetry": "A″", "area_percent_of_strongest": 2, "kinetic_energy_and_motion": "H 83%, N 17%; bends N₂H₄ groups"}, {"frequency_cm-1": 1340, "symmetry": "A′", "area_percent_of_strongest": "<1", "kinetic_energy_and_motion": "H 83%, N 16%; bends N₂H₄ groups"}, {"frequency_cm-1": 1348, "symmetry": "A′", "area_percent_of_strongest": "<1", "kinetic_energy_and_motion": "H 84%, N 16%; bends N₂H₄ groups"}, {"frequency_cm-1": 1351, "symmetry": "A″", "area_percent_of_strongest": "<1", "kinetic_energy_and_motion": "H 83%, N 17%; bends N₂H₄ groups"}, {"frequency_cm-1": 1353, "symmetry": "A′", "area_percent_of_strongest": "<1", "kinetic_energy_and_motion": "H 83%, N 17%; bends N₂H₄ groups"}, {"frequency_cm-1": 1356, "symmetry": "A″", "area_percent_of_strongest": "<1", "kinetic_energy_and_motion": "H 83%, N 17%; bends N₂H₄ groups"}, {"frequency_cm-1": 1366, "symmetry": "A″", "area_percent_of_strongest": "<1", "kinetic_energy_and_motion": "H 85%; bends N₂H₄ groups"}, {"frequency_cm-1": 1374, "symmetry": "A′", "area_percent_of_strongest": 1, "kinetic_energy_and_motion": "H 84%, N 16%; bends N₂H₄ groups"}, {"frequency_cm-1": 1642, "symmetry": "A′", "area_percent_of_strongest": 1, "kinetic_energy_and_motion": "H 92%; bends N₂H₄ groups"}, {"frequency_cm-1": 1647, "symmetry": "A″", "area_percent_of_strongest": "<1", "kinetic_energy_and_motion": "H 92%; bends N₂H₄ groups"}, {"frequency_cm-1": 1656, "symmetry": "A″", "area_percent_of_strongest": "<1", "kinetic_energy_and_motion": "H 93%; bends N₂H₄ groups"}, {"frequency_cm-1": 1662, "symmetry": "A′", "area_percent_of_strongest": 5, "kinetic_energy_and_motion": "H 95%; bends N₂H₄ groups"}, {"frequency_cm-1": 1675, "symmetry": "A″", "area_percent_of_strongest": 4, "kinetic_energy_and_motion": "H 96%; bends N₂H₄ groups"}, {"frequency_cm-1": 1677, "symmetry": "A′", "area_percent_of_strongest": 9, "kinetic_energy_and_motion": "H 95%; bends N₂H₄ groups"}, {"frequency_cm-1": 1682, "symmetry": "A′", "area_percent_of_strongest": 2, "kinetic_energy_and_motion": "H 96%; bends N₂H₄ groups"}, {"frequency_cm-1": 1704, "symmetry": "A″", "area_percent_of_strongest": "<1", "kinetic_energy_and_motion": "H 97%; bends N₂H₄ groups"}, {"frequency_cm-1": 2339, "symmetry": "A′", "area_percent_of_strongest": 100, "kinetic_energy_and_motion": "H 95%; stretches B–H"}, {"frequency_cm-1": 2346, "symmetry": "A″", "area_percent_of_strongest": 5, "kinetic_energy_and_motion": "H 97%; stretches B–H"}, {"frequency_cm-1": 2367, "symmetry": "A′", "area_percent_of_strongest": 65, "kinetic_energy_and_motion": "H 94%; stretches B–H"}, {"frequency_cm-1": 2375, "symmetry": "A″", "area_percent_of_strongest": 10, "kinetic_energy_and_motion": "H 93%; stretches B–H antisymmetrically"}, {"frequency_cm-1": 2383, "symmetry": "A′", "area_percent_of_strongest": 26, "kinetic_energy_and_motion": "H 91%; stretches B–H antisymmetrically"}, {"frequency_cm-1": 2385, "symmetry": "A″", "area_percent_of_strongest": 19, "kinetic_energy_and_motion": "H 91%; stretches B–H antisymmetrically"}, {"frequency_cm-1": 2457, "symmetry": "A′", "area_percent_of_strongest": 27, "kinetic_energy_and_motion": "H 92%; stretches B–H antisymmetrically"}, {"frequency_cm-1": 2458, "symmetry": "A″", "area_percent_of_strongest": 20, "kinetic_energy_and_motion": "H 92%; stretches B–H antisymmetrically"}, {"frequency_cm-1": 3402, "symmetry": "A′", "area_percent_of_strongest": 11, "kinetic_energy_and_motion": "H 96%; stretches N–H symmetrically"}, {"frequency_cm-1": 3403, "symmetry": "A″", "area_percent_of_strongest": 6, "kinetic_energy_and_motion": "H 96%; stretches N–H symmetrically"}, {"frequency_cm-1": 3410, "symmetry": "A′", "area_percent_of_strongest": 88, "kinetic_energy_and_motion": "H 96%; stretches N–H symmetrically"}, {"frequency_cm-1": 3410, "symmetry": "A″", "area_percent_of_strongest": 27, "kinetic_energy_and_motion": "H 96%; stretches N–H symmetrically"}, {"frequency_cm-1": 3416, "symmetry": "A″", "area_percent_of_strongest": 11, "kinetic_energy_and_motion": "H 96%; stretches N–H symmetrically"}, {"frequency_cm-1": 3416, "symmetry": "A′", "area_percent_of_strongest": 23, "kinetic_energy_and_motion": "H 96%; stretches N–H symmetrically"}, {"frequency_cm-1": 3420, "symmetry": "A′", "area_percent_of_strongest": 69, "kinetic_energy_and_motion": "H 96%; stretches N–H symmetrically"}, {"frequency_cm-1": 3421, "symmetry": "A″", "area_percent_of_strongest": 9, "kinetic_energy_and_motion": "H 96%; stretches N–H symmetrically"}, {"frequency_cm-1": 3483, "symmetry": "A′", "area_percent_of_strongest": 15, "kinetic_energy_and_motion": "H 91%; stretches N–H antisymmetrically"}, {"frequency_cm-1": 3483, "symmetry": "A″", "area_percent_of_strongest": 24, "kinetic_energy_and_motion": "H 91%; stretches N–H antisymmetrically"}, {"frequency_cm-1": 3486, "symmetry": "A′", "area_percent_of_strongest": 7, "kinetic_energy_and_motion": "H 92%; stretches N–H antisymmetrically"}, {"frequency_cm-1": 3487, "symmetry": "A″", "area_percent_of_strongest": 5, "kinetic_energy_and_motion": "H 92%; stretches N–H antisymmetrically"}, {"frequency_cm-1": 3488, "symmetry": "A″", "area_percent_of_strongest": 10, "kinetic_energy_and_motion": "H 91%; stretches N–H antisymmetrically"}, {"frequency_cm-1": 3489, "symmetry": "A′", "area_percent_of_strongest": 5, "kinetic_energy_and_motion": "H 91%; stretches N–H antisymmetrically"}, {"frequency_cm-1": 3499, "symmetry": "A′", "area_percent_of_strongest": 12, "kinetic_energy_and_motion": "H 91%; stretches N–H antisymmetrically"}, {"frequency_cm-1": 3499, "symmetry": "A″", "area_percent_of_strongest": 6, "kinetic_energy_and_motion": "H 91%; stretches N–H antisymmetrically"}], "optical_modes_by_where_symmetry_allows_them": {"Raman and infrared": "52A′ + 53A″"}, "mean_electronic_permittivity": 2.34}, "ground_state": {"method": "r²SCAN", "program": "dft", "energy_above_hull_meV_per_atom": 227, "magnetic_order": "none"}, "notes_on_the_results": {"notes": ["The line at 3410 cm⁻¹ is 88% as strong as the strongest, so a small error could make them change places.", "In the vibration at 2339 cm⁻¹, with the largest move of an atom taken as 0.1 Å, the first-order changes of length include 0.00 to +0.11 Å for B–H (1.22 to 1.23 Å long).", "For the three strongest lines, the sites with at least 15% of the kinetic energy are: H1 (88%) in the A′ line at 2339 cm⁻¹; H4 (41%) and H11 (32%) in the A′ line at 3410 cm⁻¹; H2 (52%) and H5 (34%) in the A′ line at 3420 cm⁻¹. An element's sites are numbered in the structure's order."]}, "run_times": {"this_property": ["r²SCAN DFPT Γ-point phonons, permittivity and Born charges with their ground state (36 atoms, 30 k-points, further k-points of its own for the field's response): 63 s on 16 vCPUs (Intel Xeon).", "r²SCAN DFPT Raman tensors and χ⁽²⁾ with their ground state (36 atoms, 18 k-points, 48-point k-mesh for the density and further k-points of its own for the field's response): 46 s on 16 vCPUs (Intel Xeon).", "Together these used 29 vCPU-minutes."]}}